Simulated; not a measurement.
{"formula": "ErPdSb", "space_group": "F-43m", "property": "relaxed structure and ground state", "method": {"name": "BEEF-vdW", "program": "VASP 6.6.1", "in_general": "The crystal is relaxed with density functional theory in VASP, a plane-wave PAW code, using BEEF-vdW, a nonlocal van der Waals functional that was trained on molecules, solids and surfaces, with spin. DFT starts from a learned potential's guess (PET-MAD or PET-OMat) where that lies near the starting structure, and from the starting structure too where the guess goes far. A few collinear magnetic orders are tried wherever a moment survives, and the relaxation keeps the starting symmetry unless such an order lowers it. All this is at 0 K, for perfectly ordered crystals, without zero-point energy, spin–orbit coupling or a Hubbard U. VASP gives the energies, forces and stresses, and our own optimiser moves the atoms and the cell, with the stress corrected for the finite cutoff.", "caveats": ["Holding 4f in the core can leave false steps in formation energy against La and Lu, which keep it in the valence. We haven't measured them in BEEF-vdW. A frozen 4f shell overstates the lanthanides' contraction. In our r²SCAN tests against measured cells, insulators' volumes were typically 2% too large with Pr or Nd and 1 to 2% too small with Dy to Tm, against 0.5% too large with Y, La or Lu.", "Our PAW files hold the 4f electrons of Er in the core, as those of a trivalent ion, so its 4f moments and levels are left out unless a method treats that shell by name."]}, "notes": ["Er is calculated as trivalent, with its 4f electrons held in the core, so their moment and levels are left out.", "Holding 4f in the core can leave false steps in formation energy against La and Lu, which keep it in the valence. We haven't measured them in BEEF-vdW. A frozen 4f shell overstates the lanthanides' contraction. In our r²SCAN tests against measured cells, insulators' volumes were typically 2% too large with Pr or Nd and 1 to 2% too small with Dy to Tm, against 0.5% too large with Y, La or Lu."], "values": {"volume_Å3_per_atom": 23.94, "density_g_per_cm3": 9.14, "formation_energy_eV_per_atom": -1.046, "band_gap_eV": 0.2, "least_direct_gap_eV": 0.66, "magnetic_order_without_4f_moments": "none"}, "structure": {"cell": {"a": 6.599}, "sites": [["Er", "4a", 0, 0, 0], ["Pd", "4c", 0.25, 0.25, 0.25], ["Sb", "4b", 0.5, 0.5, 0.5]], "relaxed_in": "BEEF-vdW", "starting_structure": "a calculated one from the Materials Project", "before_relaxation": {"space_group": "F-43m", "cell": {"a": 6.524}, "sites": [["Er", "4a", 0, 0, 0], ["Pd", "4c", 0.25, 0.25, 0.25], ["Sb", "4b", 0.5, 0.5, 0.5]]}}, "notes_on_the_results": {"notes": ["Relaxed ErPdSb: space group F-43m, 3 atoms in the primitive cell, 23.94 Å³ per atom, 9.14 g/cm³", "Neighbours: Er has 4 Pd at 2.86 Å and 6 Sb at 3.30 Å. Pd has 4 Sb at 2.86 Å and 4 Er at 2.86 Å. Sb has 4 Pd at 2.86 Å and 6 Er at 3.30 Å.", "Formation energy: −1.046 eV per atom, from hcp Er (space group P6_3/mmc), fcc Pd (space group Fm-3m, ferromagnetic in BEEF-vdW, unlike the real metal) and rhombohedral Sb (space group R-3m).", "Magnetism: no moments survive from a start with parallel spins. Er's 4f moment is left out, since its 4f electrons are held in the core.", "Band gap (BEEF-vdW): 0.20 eV, indirect, from Γ to X. The least direct gap is 0.66 eV, at Γ."]}, "run_times": {"this_calculation": ["VASP, BEEF-vdW single point, 3 runs (3 atoms): from 20 s (8×8×8 k-mesh) to 29 s (7×7×7 k-mesh) on 16 vCPUs (AMD EPYC), summing to 73 s.", "The learned potential PET-OMat, finite-difference Hessian to precondition DFT's relaxation (3 atoms): 14 s on 4 vCPUs (AMD EPYC).", "VASP, BEEF-vdW relaxation (3 atoms, 5×5×5 k-mesh, 3 steps): 33 s on 16 vCPUs (AMD EPYC).", "VASP, BEEF-vdW single point with band energies (3 atoms, 7×7×7 k-mesh, bands at 81 k-points): 31 s on 16 vCPUs (Intel Xeon).", "Together these used 37 vCPU-minutes."]}}